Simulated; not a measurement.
{"formula": "Y6BiAs2Se3", "space_group": "C2/m", "property": "Bader charges", "method": {"name": "r²SCAN+rVV10, with Bader's analysis of the density", "program": "our DFT code", "known_error": "In our tests on over 100 crystals, our DFT code's and VASP's mean charges of an element differed by 0.01 e in the median, and by about 0.3 e at most, in perchlorates, where our DFT code's match a calculation with all the electrons."}, "notes": ["A Bader charge is not an oxidation state: in a salt it's usually smaller, and in an alloy it also counts how the atoms share the space.", "Our own script averages the atoms' charges, and gives any maximum of the density on a bond between two like atoms of a non-metal or metalloid to those atoms.", "Electrons between the atoms, as in an electride, count as an atom's unless the density has a maximum there.", "The values leave out spin–orbit coupling."], "values": {"mean_charges_e": {"Y": 1.74, "Bi": -1.71, "As": -2.01, "Se": -1.57}, "mean_basin_volumes_Å3": {"Y": 16.1, "Bi": 39.6, "As": 33.6, "Se": 32.9}}, "structure": {"cell": {"a": 18.046, "b": 4.139, "c": 8.306, "beta": 102.85}, "sites": [["Y", "4i", 0.1708, 0, 0.5775], ["Y", "4i", 0.1729, 0, 0.1], ["Y", "4i", 0.4946, 0, 0.7334], ["Bi", "2a", 0, 0, 0], ["As", "4i", 0.3324, 0, 0.6644], ["Se", "2c", 0, 0, 0.5], ["Se", "4i", 0.3363, 0, 0.1664]], "relaxed_in": "r²SCAN+rVV10", "starting_structure": "a calculated one from the Alexandria database"}, "ground_state": {"method": "r²SCAN+rVV10", "program": "our DFT code", "energy_above_hull_meV_per_atom": 30, "magnetic_order": "none"}, "run_times": {"this_property": ["Our DFT code, r²SCAN+rVV10 single point with Bader charges (12 atoms, 288 k-points): 23 s on 16 vCPUs (AMD EPYC)."]}}